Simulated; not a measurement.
{"formula": "LaYNi2B2N2", "space_group": "P4mm", "property": "orbital make-up of the electronic states", "method": {"name": "r²SCAN, with Löwdin's projections of the states", "program": "our DFT code", "known_error": "In our tests on 61 crystals, our DFT code and VASP agreed within 0.05 eV on a centre and 1 point on a share nine times in ten, but another choice of orbitals often changes a share by 10 to 60% of itself, and typically moves a centre by 0.1 eV, or by 0.3 for an early metal's d and 0.7 for a metal's p."}, "notes": ["Our DFT code projects the states on free atoms' orbitals, made orthogonal by Löwdin's method, and our own script averages over energy, so counts and shares are approximate.", "A shell's centre is the mean energy of the middle 80% of its filled states, over all its element's atoms, and its marks are the means around their 10% and 90% points. Its count includes its share of the bonds, so a formally empty shell has one too.", "What a shell has below the lowest energy that is counted, as in the 2s bands of N, O and F, is left out, so its count can be short.", "Energies are from the Fermi level, and states are counted down to −12 eV. A shell may have gaps between its marks, so its centre is a mean and needn't be a level. Weight in a distant band can pull a mark far out, and the centre too.", "Densities of states are of both spins, and are converged to about 5%, except beside narrow peaks and in dips. Those at the Fermi level are averaged over about 0.1 eV, so beside a steep edge they take in its tail.", "The rest of the states lies in shells that aren't named, such as most elements' outer s, or in no orbital, as between the atoms. Most metals' empty p shells aren't projected on, so their neighbours' counts and shares take in part of that weight.", "The d shells of La and Y are wide enough to take in part of the neighbours' states, so their weight in the filled states and at the Fermi level can be too high.", "The f shell of La is empty in the free atom, so its count is mixed in from other states, and its weight in the filled states and at the Fermi level depends much on the projection."], "values": {"filled_shells": {"La 5d": {"electrons_per_atom": 1.7, "centre_eV": -3.73, "lower_mark_eV": -7.4, "upper_mark_eV": -0.5}, "La 4f": {"electrons_per_atom": 0.2, "centre_eV": -2.97, "lower_mark_eV": -6.3, "upper_mark_eV": -0.5}, "Y 4d": {"electrons_per_atom": 1.6, "centre_eV": -3.55, "lower_mark_eV": -7.0, "upper_mark_eV": -0.4}, "Ni 3d": {"electrons_per_atom": 8.7, "centre_eV": -2.46, "lower_mark_eV": -4.3, "upper_mark_eV": -1.4}, "B 2p": {"electrons_per_atom": 2.2, "centre_eV": -4.48, "lower_mark_eV": -6.8, "upper_mark_eV": -1.2}, "N 2p": {"electrons_per_atom": 3.9, "centre_eV": -4.51, "lower_mark_eV": -6.9, "upper_mark_eV": -2.2}}, "states_at_the_fermi_level_per_eV_per_atom": 0.41, "mean_states_per_eV_per_atom_in_ranges_from_the_fermi_level": {"−1.5 to 0 eV": 0.3, "−0.3 to 0 eV": 0.38, "0 to 0.3 eV": 0.4, "0 to 1.5 eV": 0.38}, "shares_at_the_fermi_level_percent": {"Ni 3d": 34, "B 2p": 17, "Y 4d": 14, "La 5d": 13, "N 2p": 8, "La 4f": 2, "the rest": 11}, "states_at_the_fermi_level_per_eV_per_atom_of_its_element": {"La 5d": 0.44, "La 4f": 0.081, "Y 4d": 0.46, "Ni 3d": 0.57, "B 2p": 0.29, "N 2p": 0.13}}, "structure": {"cell": {"a": 3.594, "c": 7.582}, "sites": [["La", "1a", 0, 0, 0], ["Y", "1b", 0.5, 0.5, 0.3428], ["Ni", "2c", 0.5, 0, 0.6682], ["B", "1a", 0, 0, 0.5187], ["B", "1b", 0.5, 0.5, 0.8273], ["N", "1a", 0, 0, 0.3278], ["N", "1b", 0.5, 0.5, 0.0208]], "relaxed_in": "r²SCAN", "starting_structure": "a calculated one from the Open Quantum Materials Database"}, "ground_state": {"method": "r²SCAN", "program": "our DFT code", "energy_above_hull_meV_per_atom": 44, "magnetic_order": "none"}, "notes_on_the_results": {"notes": ["Within 1.5 eV of the Fermi level the density of states, per eV and atom and averaged over about 0.1 eV, is highest (0.58) at the lower end of that range. Within 1.5 eV of the Fermi level it is lowest (0.21) at −1.05 eV."]}, "run_times": {"this_property": ["Our DFT code, r²SCAN single point with density of states (8 atoms, 500 k-points, 2,916-point k-mesh for the density of states): 61 s on 4 vCPUs (AMD EPYC)."]}}